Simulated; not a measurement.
{"material": "amorphous La₀.₅Ta₀.₅O₁.₂₂N₀.₅₂ on 4H-SiC", "family": "amorphous insulators on GaN and silicon carbide", "design": {"channel": "4H-SiC", "host": "Ta", "guest": "La", "share": 0.5, "nitrogen": 0.3}, "what": "one cell of amorphous La₀.₅Ta₀.₅O₁.₂₂N₀.₅₂", "formula": "La17Ta17N18O41", "method": "Quenched from the melt with the learned potential PET-MAD, which also gave the vibrations, and relaxed with its cell in r²SCAN (our DFT code). The gap with vibrations is from one snapshot, so its difference from the gap at rest is noisy. A gap is at Γ. It passes over one filled level for every 20 anions, and up to as many empty ones that are spread over fewer than ten atoms. The optical permittivity is from r²SCAN in VASP.", "check_against_measurements": {"summary": "Barriers for holes were compared with 18 photoemission values from three groups, mostly of simple oxides on GaN. A change of insulator within one group's values was 0.63 eV off, against 1.03 eV for predicting no change, but among the metal oxides alone it was hardly better than predicting no change. Barriers for electrons failed the same check (1.6 eV off, no better than no change), and oxynitrides, the interface's own dipole and the other properties are unchecked.", "properties": {"barrier for holes": {"bar": "missed, with an error in a change of 0.63 eV, where 0.5 was allowed and predicting no change gives 1.03", "least_change_taken_as_resolved": "0.65 eV"}}, "failed": {"barrier for electrons": "an error in a change of 1.63 eV, against a bar of 0.50 and 1.60 for predicting no change"}}, "known_limit": "Against 12 measured cases on GaN and SiC, ten of this method's conduction edges were within about 0.8 eV, as often high as low. MgO's was about 3 eV too low, and that of an oxide of Al and Ti 1.5 eV too high. So a change in the barrier for electrons between insulators was no better than predicting none.", "caveats": ["By our own rule, a cell is partly crystallised if its cations' strongest Bragg peak is over half a perfect crystal's. Glassy ones have 0.15 to 0.4 of it, and some lie between.", "The hybrid's gaps of these glasses can miss those of real films by about 2 eV either way. Silica's is 9.9 eV against a measured 8.9 (Afanas'ev and Stesmans, 2000), and MgO's barriers on GaN are 2.3 eV for holes and 0.1 for electrons, against a measured 1.2 and 2.8 (Supardan and colleagues, 2019)."], "quench_ps": 14.1, "partly_crystallised": false, "density_g_cm3": 6.894, "optical_permittivity_zz": 4.685, "gap_ev": {"r2scan": 3.231, "hse06": 4.063, "dielectric_dependent_pbe0": 4.526, "dielectric_dependent_pbe0_with_vibrations": 4.362}, "cations": {"La": {"anions_around": 6.765, "median_bond_angstrom": 2.521}, "Ta": {"anions_around": 5.0, "median_bond_angstrom": 1.953}}, "largest_force_left_ev_angstrom": 0.023, "structure_from_learned_potential": {"lattice_angstrom": [[11.566, 0.0, 0.0], [0.0, 11.566, 0.0], [0.0, 0.0, 11.566]], "sites_fractional": [["O", 0.2306, 0.3032, 0.2756], ["La", 0.8916, 0.8194, 0.2475], ["N", 0.6715, 0.97, 0.8732], ["La", 0.0825, 0.3444, 0.9407], ["O", 0.4479, 0.3308, 0.0547], ["O", 0.933, 0.9275, 0.054], ["N", 0.8525, 0.5447, 0.6219], ["Ta", 0.5757, 0.7562, 0.1835], ["La", 0.0276, 0.0724, 0.1596], ["La", 0.9689, 0.7069, 0.5552], ["O", 0.5155, 0.527, 0.9085], ["O", 0.2095, 0.9948, 0.1006], ["O", 0.025, 0.2404, 0.764], ["La", 0.1928, 0.6513, 0.3402], ["O", 0.643, 0.6998, 0.0474], ["O", 0.8344, 0.7109, 0.4008], ["O", 0.225, 0.1819, 0.9343], ["Ta", 0.0724, 0.0913, 0.7183], ["N", 0.6097, 0.3476, 0.361], ["La", 0.7703, 0.2113, 0.8107], ["Ta", 0.1985, 0.5157, 0.6551], ["O", 0.6535, 0.1028, 0.4075], ["O", 0.9001, 0.2277, 0.9693], ["N", 0.0433, 0.1013, 0.5522], ["O", 0.5843, 0.5598, 0.5301], ["Ta", 0.7332, 0.2494, 0.3482], ["N", 0.1401, 0.5884, 0.523], ["N", 0.582, 0.6391, 0.2997], ["Ta", 0.3526, 0.8645, 0.5697], ["O", 0.9421, 0.7236, 0.7726], ["La", 0.36, 0.2591, 0.7616], ["La", 0.8081, 0.0451, 0.5411], ["La", 0.968, 0.3564, 0.5931], ["O", 0.2106, 0.358, 0.6156], ["O", 0.2761, 0.6659, 0.9579], ["N", 0.7013, 0.4384, 0.0647], ["O", 0.0679, 0.9633, 0.8244], ["Ta", 0.327, 0.0618, 0.9773], ["O", 0.4175, 0.1628, 0.3484], ["La", 0.1535, 0.8256, 0.974], ["O", 0.8795, 0.0583, 0.7303], ["N", 0.9279, 0.5404, 0.9765], ["La", 0.2273, 0.2073, 0.4746], ["O", 0.4339, 0.0691, 0.1078], ["O", 0.7443, 0.6169, 0.8553], ["Ta", 0.0047, 0.5778, 0.1276], ["O", 0.9412, 0.0005, 0.3404], ["O", 0.57, 0.335, 0.8025], ["N", 0.3801, 0.7431, 0.4592], ["La", 0.8728, 0.8991, 0.8578], ["N", 0.4544, 0.1026, 0.867], ["O", 0.4241, 0.2431, 0.5661], ["O", 0.8153, 0.4013, 0.7868], ["O", 0.2765, 0.4145, 0.8823], ["Ta", 0.5765, 0.3618, 0.9694], ["N", 0.603, 0.0827, 0.643], ["Ta", 0.5434, 0.9961, 0.7745], ["N", 0.3452, 0.5825, 0.7154], ["N", 0.9999, 0.276, 0.1534], ["O", 0.133, 0.4695, 0.1182], ["N", 0.0623, 0.5008, 0.7563], ["Ta", 0.0639, 0.962, 0.453], ["O", 0.0179, 0.5257, 0.2949], ["N", 0.0707, 0.7206, 0.1435], ["Ta", 0.4758, 0.6124, 0.4239], ["N", 0.6752, 0.2304, 0.9916], ["La", 0.6377, 0.5107, 0.717], ["Ta", 0.8134, 0.2874, 0.1012], ["N", 0.4126, 0.9908, 0.4896], ["La", 0.6325, 0.0476, 0.0687], ["O", 0.6737, 0.8798, 0.212], ["La", 0.3486, 0.9844, 0.2677], ["La", 0.7592, 0.5375, 0.3719], ["O", 0.4509, 0.8691, 0.7032], ["O", 0.824, 0.3708, 0.2631], ["Ta", 0.5125, 0.124, 0.4992], ["O", 0.1921, 0.8921, 0.5624], ["O", 0.0702, 0.8045, 0.3802], ["O", 0.3091, 0.9204, 0.9081], ["O", 0.8144, 0.2517, 0.4969], ["O", 0.2296, 0.1214, 0.6892], ["Ta", 0.906, 0.56, 0.7819], ["O", 0.1705, 0.0428, 0.3481], ["O", 0.9376, 0.8985, 0.5518], ["O", 0.4272, 0.8119, 0.1779], ["Ta", 0.3554, 0.5555, 0.8763], ["Ta", 0.0811, 0.3651, 0.2615], ["La", 0.4328, 0.34, 0.2567], ["O", 0.8365, 0.6266, 0.1684], ["O", 0.0514, 0.3163, 0.4151], ["O", 0.3647, 0.5129, 0.3623], ["N", 0.7637, 0.1632, 0.1947], ["Ta", 0.7643, 0.5805, 0.0177]]}, "structure_after_r2scan": {"lattice_angstrom": [[11.039, 0.158, -0.197], [0.158, 12.313, 0.046], [-0.197, 0.046, 11.25]], "sites_fractional": [["O", 0.2182, 0.3498, 0.3162], ["La", 0.8834, 0.8172, 0.2361], ["N", 0.6698, 0.9631, 0.8836], ["La", 0.0858, 0.3417, 0.9505], ["O", 0.4526, 0.3223, 0.0853], ["O", 0.8855, 0.9543, 0.0681], ["N", 0.846, 0.533, 0.6077], ["Ta", 0.5549, 0.7641, 0.143], ["La", 0.0194, 0.0796, 0.1572], ["La", 0.9644, 0.7033, 0.5504], ["O", 0.5308, 0.5214, 0.9545], ["O", 0.2198, 0.0003, 0.0935], ["O", 0.0242, 0.2257, 0.7694], ["La", 0.1874, 0.6503, 0.327], ["O", 0.6353, 0.71, 0.0111], ["O", 0.8317, 0.7081, 0.3887], ["O", 0.2344, 0.1914, 0.9454], ["Ta", 0.0745, 0.0818, 0.729], ["N", 0.624, 0.3631, 0.3786], ["La", 0.7747, 0.208, 0.812], ["Ta", 0.2064, 0.5071, 0.6483], ["O", 0.6479, 0.1219, 0.41], ["O", 0.9109, 0.2075, 0.9824], ["N", 0.0388, 0.0779, 0.5584], ["O", 0.5981, 0.5901, 0.5073], ["Ta", 0.7458, 0.2598, 0.3728], ["N", 0.1488, 0.5907, 0.5181], ["N", 0.5762, 0.6538, 0.2605], ["Ta", 0.3591, 0.8693, 0.5628], ["O", 0.9183, 0.7123, 0.7661], ["La", 0.3576, 0.2657, 0.7668], ["La", 0.8044, 0.0378, 0.5479], ["La", 0.967, 0.3556, 0.61], ["O", 0.2018, 0.3577, 0.6099], ["O", 0.2916, 0.6639, 0.9283], ["N", 0.7111, 0.4294, 0.0777], ["O", 0.0853, 0.9577, 0.8401], ["Ta", 0.3484, 0.0772, 0.9854], ["O", 0.3967, 0.1668, 0.3516], ["La", 0.215, 0.8304, 0.9817], ["O", 0.8823, 0.0486, 0.7449], ["N", 0.9067, 0.5377, 0.9614], ["La", 0.2134, 0.1948, 0.4761], ["O", 0.4533, 0.0703, 0.1236], ["O", 0.7164, 0.5797, 0.8259], ["Ta", 0.9933, 0.5855, 0.1081], ["O", 0.9292, 0.9879, 0.3351], ["O", 0.5605, 0.3428, 0.815], ["N", 0.3848, 0.7712, 0.4299], ["La", 0.8775, 0.8932, 0.8668], ["N", 0.4716, 0.125, 0.8781], ["O", 0.425, 0.2469, 0.568], ["O", 0.8277, 0.3837, 0.7746], ["O", 0.287, 0.4148, 0.9021], ["Ta", 0.5772, 0.3531, 0.988], ["N", 0.5951, 0.0709, 0.6522], ["Ta", 0.5289, 0.9946, 0.7938], ["N", 0.3747, 0.5389, 0.7108], ["N", 0.0155, 0.2815, 0.1524], ["O", 0.1194, 0.4753, 0.1151], ["N", 0.0692, 0.5042, 0.753], ["Ta", 0.0592, 0.9505, 0.4514], ["O", 0.9976, 0.536, 0.2871], ["N", 0.0625, 0.722, 0.116], ["Ta", 0.4822, 0.6425, 0.3988], ["N", 0.6853, 0.231, 0.0025], ["La", 0.6378, 0.4755, 0.6725], ["Ta", 0.8245, 0.2868, 0.1117], ["N", 0.4007, 0.0007, 0.4929], ["La", 0.6663, 0.0507, 0.0827], ["O", 0.6463, 0.8784, 0.1983], ["La", 0.3561, 0.9806, 0.2727], ["La", 0.7619, 0.5437, 0.3446], ["O", 0.4608, 0.8659, 0.7], ["O", 0.849, 0.3694, 0.2847], ["Ta", 0.5069, 0.1245, 0.5078], ["O", 0.1903, 0.8837, 0.5705], ["O", 0.0709, 0.8034, 0.3742], ["O", 0.3673, 0.9421, 0.9036], ["O", 0.8071, 0.2408, 0.535], ["O", 0.2353, 0.12, 0.696], ["Ta", 0.8993, 0.5592, 0.7743], ["O", 0.1636, 0.0336, 0.3448], ["O", 0.9278, 0.8876, 0.5487], ["O", 0.3916, 0.8105, 0.1362], ["Ta", 0.3725, 0.5412, 0.8794], ["Ta", 0.0529, 0.3773, 0.2786], ["La", 0.4247, 0.3466, 0.2847], ["O", 0.8192, 0.631, 0.1459], ["O", 0.0278, 0.2949, 0.4189], ["O", 0.3723, 0.5391, 0.3516], ["N", 0.7841, 0.1756, 0.218], ["Ta", 0.7308, 0.5691, 0.9989]]}, "run_times": ["r²SCAN and HSE06 on the channel's crystal in our DFT code (8 atoms): 8 s on 16 vCPUs (Intel Xeon).", "melt, quench and vibrations of the glass with PET-MAD, 6 runs (93 atoms): 2,244 to 2,349 s each on 4 vCPUs (AMD EPYC).", "r²SCAN relaxation of the glass in our DFT code, 6 runs (93 atoms): 164 to 508 s each on 16 vCPUs (AMD EPYC, Intel Xeon).", "levels of the glass in our DFT code, once with HSE06 and twice with dielectric-dependent PBE0, 6 runs (93 atoms): 208 to 1,402 s each on 16 vCPUs (AMD EPYC, Intel Xeon).", "melt and quench of the insulator on the channel with PET-MAD, 10 runs (266 atoms): 954 to 1,816 s each on 16 vCPUs (AMD EPYC).", "r²SCAN relaxation of the stack in our DFT code, 10 runs (362 atoms): 222 to 765 s each on 16 vCPUs (Intel Xeon)."]}